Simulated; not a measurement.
{"formula": "FeCo2AuN", "space_group": "P4/mmm", "property": "electric field gradients and quadrupole couplings", "method": {"name": "r²SCAN", "program": "dft", "known_error": "These runs use the DFT code's usual PAW data, as the ground state did."}, "notes": ["The gradients are for atoms at rest. Vzz is the tensor's principal value of largest size. A coupling is the size of eQVzz/h, for the isotope's tabulated quadrupole moment Q (Stone, IAEA, INDC(NDS)-0833, 2021).", "Spin–orbit coupling is left out, which can move the gradients at and beside Au. In our tests it moved some heavy elements' by next to nothing, and Bi's in Bi₂Se₃ by over half.", "The gradients are those of the magnetic state, whose order, uneven filling of the orbitals or slight distortion can give a site a gradient or an asymmetry that the structure's symmetry forbids. Where it makes a site's atoms differ, the largest is given. An NQR line leaves out the hyperfine field of that order, which would split it.", "The remaining notes are on the crystal's structure and ground state.", "r²SCAN can give a metal moments that are too large, or that the real one lacks, and can choose the wrong order.", "r²SCAN puts the magnetic metals Cr, Fe and Co too low in energy beside many of their compounds, so this crystal's energy above the hull may be too high."], "caution": "Some of these results are doubtful; see the notes after them.", "structure": {"cell": {"a": 3.811, "c": 3.91}, "sites": [["Fe", "1a", 0, 0, 0], ["Co", "2e", 0, 0.5, 0.5], ["Au", "1c", 0.5, 0.5, 0], ["N", "1b", 0, 0, 0.5]], "relaxed_in": "r²SCAN", "starting_structure": "a calculated one from the Alexandria database"}, "values": {"sites": {"Fe": {"Vzz_1e21_V_per_m2": -4.74, "asymmetry": 0.0}, "Co": {"Vzz_1e21_V_per_m2": 4.46, "asymmetry": 0.93, "isotope": "59Co", "quadrupole_coupling_size_MHz": 45.3, "highest_NQR_line_MHz": 8.81}, "Au": {"Vzz_1e21_V_per_m2": 2.14, "asymmetry": 0.0, "Vzz_axis": "along c", "isotope": "197Au", "quadrupole_coupling_size_MHz": 28.3, "highest_NQR_line_MHz": 14.2}, "N": {"Vzz_1e21_V_per_m2": 0.27, "asymmetry": 0.0, "isotope": "14N", "quadrupole_coupling_size_MHz": 0.133, "highest_NQR_line_MHz": 0.1}}}, "ground_state": {"method": "r²SCAN", "program": "dft", "energy_above_hull_meV_per_atom": 62, "magnetic_order": "ferromagnetic"}, "notes_on_the_results": {"notes": ["By Löwdin's projections in the DFT code, Au's d orbitals hold 9.70 electrons, and dxy + dx²−y² − (dxz + dyz)/2 − dz² is 0.00, with z along the axis of Vzz. These counts move charge from anions to cations, so they compare only between sites with like neighbours, and to about 0.03 electron. A positive imbalance makes Vzz more positive, but uneven p orbitals, which aren't counted, often outweigh it.", "The gradient at Au is less sure than the known error says. Those of linear gold(I) were 11 to 38% too small, and those of square-planar gold(III) up to 1.9 mm/s off, most of all where the measured one is near zero.", "At Fe, Co and N, a coarser mesh of k-points may change the gradient by up to a quarter, or by 0.04 × 10²¹ V/m² where it is small.", "Where the asymmetry is near 1, Vzz's sign and axis say little."]}, "run_times": {"this_property": ["r²SCAN single point with electric field gradients (5 atoms, 6,750 k-points, spin-polarised): 2.4 min on 4 vCPUs (Intel Xeon).", "r²SCAN single point with electric field gradients on a coarser k-mesh as a check (5 atoms, 3,168 k-points, spin-polarised): 67 s on 4 vCPUs (Intel Xeon).", "r²SCAN single point (5 atoms, 1,458 k-points, spin-polarised): 44 s on 4 vCPUs (AMD EPYC).", "Together these used 17 vCPU-minutes."]}}